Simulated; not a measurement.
{"material": "In(101) on Sn-ended SrSnO₃(010) (orthorhombic perovskite structure)", "family": "metal films on oxides and halides", "design": {"metal": "In(101)", "substrate": "SrSnO3(010):Sn"}, "interface": "In(101) on Sn-ended SrSnO₃(010) (orthorhombic perovskite structure)", "metal_structure": "body-centred tetragonal", "model": "A clean film on a clean face, at 0 K. It is strained to a common cell with at least six of its atoms to a layer, and never to a smaller one or a multiple of that, even where the two lattices match, so it usually meets the face at many different sites. The work of adhesion is the work to part them, or twice the metal's surface energy if that is less. The contact angle follows from it by the Young–Dupré equation.", "method": "r²SCAN+rVV10 with PAW at 450 eV, in the DFT code. The learned potential PET-MAD searched for the face's reconstruction and the film's placing, and DFT relaxed the lowest that it found, with the ceramic's lower half held and the film's outer layers rigid. There is no dipole correction. Each material's crystal and surface energy, and an insulator's band edges, were calculated once beforehand, and aren't among this design's timed runs.", "check_against_measurements": {"summary": "The work of adhesion was compared with published wetting, mostly read at second hand (Harding 1970, Ogino 1973, Li 1992, Gladkikh 2015, and others). Nearly all is of liquid drops, whose works were divided by 0.78, the median ratio of the liquids' measured tensions to the calculated surface energies. On 46 pairs, changes were 0.73 J/m² off, against 0.84 for predicting none, but changes of substrate alone were no better than predicting none, and Fe, Co and Ni on silica came out about 1 J/m² too low. So the least change is supported only for a change of metal. A single contact angle, fitted to all pairs, does better, at 0.60. Pairs that reacted in the laboratory were left out, though some are allowed here, such as Ti on MgO. The angle was not scored, and the height and the barrier are unchecked. Three pairs that were found later, on Y₂O₃ and BaTiO₃, were missed by 0.4 to 0.6 J/m², and leave those figures nearly as they are. Only 16 of the listed crystals were compared, so the rest are unchecked, as are films of Sb, Bi and compounds.", "properties": {"work of adhesion": {"bar": "missed, with an error in a change of 0.73 J/m² where at most 0.45 was allowed, and 73% of signs right where 80% were needed", "least_change_taken_as_resolved": "0.8 J/m²"}}, "failed": {"a work of adhesion's change between two substrates": "an error in a change of 0.68 J/m², against a bar of 0.45 and 0.60 for predicting no change"}}, "warnings": ["This face's ending names its highest atoms, or an ionic crystal's highest cation, which needn't make up its whole outer plane.", "A barrier below about 1 eV may be no barrier at all, since r²SCAN's Fermi level stops near its own conduction edge, which lies up to 0.8 eV below HSE06's."], "caution": "Some of these results are doubtful; see the notes after them.", "work_of_adhesion_J_per_m2": 1.03, "work_to_part_J_per_m2": 1.15, "work_to_part_before_sides_relax_J_per_m2": 1.88, "work_to_part_by_PET_MAD_J_per_m2": 0.93, "contact_angle_degrees": 0, "metal_surface_energy_J_per_m2": 0.52, "ceramic_surface_energy_mean_of_both_faces_J_per_m2": 1.5, "first_layer_above_highest_ceramic_atom_angstrom": 1.89, "first_layer_to_nearest_ceramic_atom": {"In–Sr": {"least_angstrom": 3.77, "mean_angstrom": 4.79}, "In–O": {"least_angstrom": 2.22, "mean_angstrom": 2.77}, "In–Sn": {"least_angstrom": 2.98, "mean_angstrom": 3.17}}, "in_the_top_angstrom_of_a_cell_of_the_bare_face": "4 O and 2 Sn", "area_angstrom2": 97.8, "film_principal_strains": [0.0379, -0.0085], "angle_as_laid_between_film_shortest_in_plane_bond_and_face_shortest_repeat_degrees": 30.9, "k_mesh": [5, 2, 1], "electron_barrier_with_HSE06_edges_eV": 0.46, "ceramic_HSE06_gap_on_its_mesh_eV": 3.64, "barrier_range_over_the_middle_atoms_eV": 0.17, "barrier_definition": "The bulk's HSE06 conduction edge, lined up on the electrostatic potential at the slab's middle atoms, less the slab's r²SCAN+rVV10 Fermi level. The range is the span of those atoms' line-ups. That span is between single sites of a thin, relaxed slab, and isn't the mean's error. In 173 test designs the innermost atoms alone moved the mean by at most about 0.25 eV.", "bulk_HSE06_and_r2SCAN_edges_seconds_on_16_CPUs": 79, "crystals": ["SrSnO₃ is indexed in Pnma, with a = 5.713 Å, b = 8.066 Å, c = 5.703 Å, as DFT relaxed it. It started from the Crystallography Open Database's entry 9014162, which PET-MAD relaxed first."], "structure_relaxed_by_PET_MAD": {"cell_angstrom": [[0.0, 5.713, 0.0], [-17.11, 0.0, 0.0], [0.0, 0.0, 35.972]], "elements": ["Sr", "Sr", "Sr", "Sr", "Sr", "Sr", "O", "O", "O", "O", "O", "O", "O", "O", "O", "O", "O", "O", "Sn", "Sn", "Sn", "Sn", "Sn", "Sn", "O", "O", "O", "O", "O", "O", "Sr", "Sr", "Sr", "Sr", "Sr", "Sr", "O", "O", "O", "O", "O", "O", "O", "O", "O", "O", "O", "O", "Sn", "Sn", "Sn", "Sn", "Sn", "Sn", "O", "O", "O", "O", "O", "O", "Sr", "Sr", "Sr", "Sr", "Sr", "Sr", "O", "O", "O", "O", "O", "O", "O", "O", "O", "O", "O", "O", "Sn", "Sn", "Sn", "Sn", "Sn", "Sn", "O", "O", "O", "O", "O", "O", "Sr", "Sr", "Sr", "Sr", "Sr", "Sr", "O", "O", "O", "O", "O", "O", "O", "O", "O", "O", "O", "O", "Sn", "Sn", "Sn", "Sn", "Sn", "Sn", "O", "O", "O", "O", "O", "O", "In", "In", "In", "In", "In", "In", "In", "In", "In", "In", "In", "In", "In", "In", "In", "In", "In", "In", "In", "In", "In", "In", "In", "In", "In", "In", "In", "In", "In", "In", "In", "In", "In", "In", "In", "In", "In", "In", "In", "In"], "positions_angstrom": [[-8.466, 0.195, 5.661], [-2.762, 0.195, 5.661], [-14.169, 0.195, 5.661], [-11.498, 3.051, 5.661], [-5.795, 3.051, 5.661], [-0.092, 3.051, 5.661], [-8.262, 2.762, 5.5], [-2.559, 2.762, 5.5], [-13.966, 2.762, 5.5], [-5.998, 5.619, 5.5], [-0.295, 5.619, 5.5], [-11.702, 5.619, 5.5], [-9.72, 4.556, 7.308], [-4.016, 4.556, 7.308], [-15.423, 4.556, 7.308], [-10.244, 1.699, 7.308], [-4.541, 1.699, 7.308], [-15.948, 1.699, 7.308], [-8.565, 2.872, 7.51], [-2.862, 2.872, 7.51], [-14.268, 2.872, 7.51], [-11.398, 0.015, 7.51], [-5.695, 0.015, 7.51], [-17.102, 0.015, 7.51], [-7.375, 1.195, 7.791], [-1.671, 1.195, 7.791], [-13.078, 1.195, 7.791], [-6.886, 4.052, 7.792], [-1.183, 4.052, 7.792], [-12.589, 4.052, 7.792], [-8.532, 5.556, 9.565], [-2.829, 5.556, 9.565], [-14.235, 5.556, 9.565], [-5.727, 2.699, 9.565], [-0.024, 2.699, 9.565], [-11.43, 2.699, 9.565], [-8.915, 2.936, 9.552], [-3.212, 2.936, 9.552], [-14.618, 2.936, 9.552], [-11.048, 0.08, 9.552], [-5.344, 0.08, 9.552], [-16.751, 0.08, 9.552], [-6.934, 4.092, 11.308], [-1.231, 4.092, 11.308], [-12.638, 4.092, 11.308], [-7.324, 1.236, 11.308], [-1.621, 1.236, 11.308], [-13.027, 1.236, 11.308], [-11.406, 0.0, 11.568], [-5.703, 0.0, 11.568], [0.0, 0.0, 11.568], [-8.555, 2.857, 11.568], [-2.852, 2.857, 11.568], [-14.258, 2.857, 11.568], [-10.17, 1.616, 11.854], [-4.467, 1.616, 11.854], [-15.873, 1.616, 11.854], [-9.791, 4.473, 11.854], [-4.088, 4.473, 11.854], [-15.494, 4.473, 11.854], [-8.574, 0.154, 13.574], [-2.913, 0.153, 13.575], [-14.274, 0.146, 13.554], [-11.354, 3.01, 13.57], [-5.68, 3.013, 13.575], [-17.096, 3.004, 13.552], [-8.193, 2.783, 13.625], [-2.497, 2.804, 13.618], [-13.869, 2.787, 13.597], [-6.053, 5.638, 13.63], [-0.399, 5.641, 13.599], [-11.768, 5.656, 13.612], [-9.785, 4.494, 15.36], [-4.075, 4.498, 15.46], [-15.516, 4.469, 15.354], [-10.182, 1.638, 15.434], [-4.477, 1.641, 15.373], [-15.864, 1.613, 15.358], [-8.557, 2.88, 15.65], [-2.858, 2.86, 15.637], [-14.248, 2.86, 15.589], [-11.402, 0.004, 15.626], [-5.702, 0.024, 15.66], [-0.019, 0.003, 15.592], [-7.306, 1.283, 15.95], [-1.599, 1.271, 15.922], [-13.002, 1.265, 15.918], [-6.951, 4.141, 15.951], [-1.264, 4.122, 15.939], [-12.666, 4.129, 15.91], [-8.516, 5.587, 17.614], [-2.82, 5.592, 17.609], [-14.278, 5.559, 17.514], [-5.75, 2.732, 17.615], [0.016, 2.705, 17.528], [-11.438, 2.733, 17.59], [-8.981, 3.002, 17.717], [-3.232, 2.788, 17.742], [-14.635, 3.021, 17.646], [-11.027, -0.054, 17.715], [-5.276, 0.149, 17.742], [-16.746, 0.154, 17.652], [-6.996, 4.186, 19.256], [-1.185, 4.095, 19.16], [-12.526, 3.94, 19.651], [-7.265, 1.339, 19.249], [-1.732, 1.083, 19.694], [-13.071, 1.241, 19.118], [-11.506, 5.786, 19.69], [-5.785, 5.732, 19.748], [-17.072, 5.643, 19.649], [-8.489, 2.877, 19.726], [-2.757, 2.93, 19.714], [-14.283, 2.786, 19.641], [-10.296, 1.772, 19.943], [-4.35, 1.683, 20.41], [-16.028, 1.707, 19.946], [-9.884, 4.518, 20.299], [-3.949, 4.635, 19.969], [-15.33, 4.566, 19.961], [-12.759, 6.36, 22.433], [-16.068, 7.462, 22.23], [-15.27, 4.602, 22.246], [-18.632, 9.156, 22.516], [-19.997, 5.909, 21.401], [-22.084, 8.494, 22.33], [-23.435, 5.548, 22.659], [-25.193, 8.313, 22.693], [-26.488, 5.514, 22.272], [-11.376, 8.767, 21.378], [-14.18, 9.789, 25.118], [-16.079, 6.996, 25.23], [-17.596, 9.907, 25.227], [-19.481, 6.738, 24.373], [-20.976, 9.744, 25.124], [-22.653, 6.97, 25.234], [-24.503, 9.853, 25.26], [-26.392, 6.924, 25.218], [-28.092, 9.689, 24.467], [-12.57, 6.972, 25.268], [-12.447, 10.822, 27.772], [-14.158, 7.965, 27.772], [-15.869, 10.822, 27.772], [-17.58, 7.965, 27.772], [-19.291, 10.822, 27.772], [-21.002, 7.965, 27.772], [-22.713, 10.822, 27.772], [-24.424, 7.965, 27.772], [-26.134, 10.822, 27.772], [-27.846, 7.965, 27.772], [-14.324, 5.968, 30.472], [-16.035, 8.825, 30.472], [-17.746, 5.968, 30.472], [-19.457, 8.825, 30.472], [-21.168, 5.968, 30.472], [-22.879, 8.825, 30.472], [-24.59, 5.968, 30.472], [-26.301, 8.825, 30.472], [-28.012, 5.968, 30.472], [-12.613, 8.825, 30.472]]}, "structure_relaxed_by_DFT": {"cell_angstrom": [[0.0, 5.713, 0.0], [-17.11, 0.0, 0.0], [0.0, 0.0, 35.972]], "elements": ["Sr", "Sr", "Sr", "Sr", "Sr", "Sr", "O", "O", "O", "O", "O", "O", "O", "O", "O", "O", "O", "O", "Sn", "Sn", "Sn", "Sn", "Sn", "Sn", "O", "O", "O", "O", "O", "O", "Sr", "Sr", "Sr", "Sr", "Sr", "Sr", "O", "O", "O", "O", "O", "O", "O", "O", "O", "O", "O", "O", "Sn", "Sn", "Sn", "Sn", "Sn", "Sn", "O", "O", "O", "O", "O", "O", "Sr", "Sr", "Sr", "Sr", "Sr", "Sr", "O", "O", "O", "O", "O", "O", "O", "O", "O", "O", "O", "O", "Sn", "Sn", "Sn", "Sn", "Sn", "Sn", "O", "O", "O", "O", "O", "O", "Sr", "Sr", "Sr", "Sr", "Sr", "Sr", "O", "O", "O", "O", "O", "O", "O", "O", "O", "O", "O", "O", "Sn", "Sn", "Sn", "Sn", "Sn", "Sn", "O", "O", "O", "O", "O", "O", "In", "In", "In", "In", "In", "In", "In", "In", "In", "In", "In", "In", "In", "In", "In", "In", "In", "In", "In", "In", "In", "In", "In", "In", "In", "In", "In", "In", "In", "In", "In", "In", "In", "In", "In", "In", "In", "In", "In", "In"], "positions_angstrom": [[-8.466, 0.195, 5.661], [-2.762, 0.195, 5.661], [-14.169, 0.195, 5.661], [-11.498, 3.051, 5.661], [-5.795, 3.051, 5.661], [-0.092, 3.051, 5.661], [-8.262, 2.762, 5.5], [-2.559, 2.762, 5.5], [-13.966, 2.762, 5.5], [-5.998, 5.619, 5.5], [-0.295, 5.619, 5.5], [-11.702, 5.619, 5.5], [-9.72, 4.556, 7.308], [-4.016, 4.556, 7.308], [-15.423, 4.556, 7.308], [-10.244, 1.699, 7.308], [-4.541, 1.699, 7.308], [-15.948, 1.699, 7.308], [-8.565, 2.872, 7.51], [-2.862, 2.872, 7.51], [-14.268, 2.872, 7.51], [-11.398, 0.015, 7.51], [-5.695, 0.015, 7.51], [-17.102, 0.015, 7.51], [-7.375, 1.195, 7.791], [-1.671, 1.195, 7.791], [-13.078, 1.195, 7.791], [-6.886, 4.052, 7.792], [-1.183, 4.052, 7.792], [-12.589, 4.052, 7.792], [-8.532, 5.556, 9.565], [-2.829, 5.556, 9.565], [-14.235, 5.556, 9.565], [-5.727, 2.699, 9.565], [-0.024, 2.699, 9.565], [-11.43, 2.699, 9.565], [-8.915, 2.936, 9.552], [-3.212, 2.936, 9.552], [-14.618, 2.936, 9.552], [-11.048, 0.08, 9.552], [-5.344, 0.08, 9.552], [-16.751, 0.08, 9.552], [-6.934, 4.092, 11.308], [-1.231, 4.092, 11.308], [-12.638, 4.092, 11.308], [-7.324, 1.236, 11.308], [-1.621, 1.236, 11.308], [-13.027, 1.236, 11.308], [-11.406, 0.0, 11.568], [-5.703, 0.0, 11.568], [0.0, 0.0, 11.568], [-8.555, 2.857, 11.568], [-2.852, 2.857, 11.568], [-14.258, 2.857, 11.568], [-10.17, 1.616, 11.854], [-4.467, 1.616, 11.854], [-15.873, 1.616, 11.854], [-9.791, 4.473, 11.854], [-4.088, 4.473, 11.854], [-15.494, 4.473, 11.854], [-8.566, 0.154, 13.589], [-2.903, 0.151, 13.588], [-14.268, 0.141, 13.569], [-11.356, 3.006, 13.585], [-5.681, 3.013, 13.588], [-17.099, 2.997, 13.572], [-8.189, 2.781, 13.607], [-2.493, 2.798, 13.598], [-13.868, 2.781, 13.578], [-6.052, 5.639, 13.61], [-0.395, 5.639, 13.583], [-11.766, 5.654, 13.591], [-9.791, 4.474, 15.313], [-4.078, 4.479, 15.407], [-15.52, 4.451, 15.31], [-10.166, 1.62, 15.388], [-4.465, 1.626, 15.324], [-15.851, 1.59, 15.324], [-8.55, 2.873, 15.64], [-2.855, 2.85, 15.623], [-14.247, 2.851, 15.575], [-11.397, -0.003, 15.61], [-5.693, 0.018, 15.648], [-0.012, -0.009, 15.584], [-7.307, 1.264, 15.907], [-1.602, 1.251, 15.869], [-13.001, 1.249, 15.871], [-6.937, 4.124, 15.904], [-1.252, 4.099, 15.889], [-12.658, 4.114, 15.853], [-8.53, 5.584, 17.621], [-2.796, 5.568, 17.604], [-14.287, 5.553, 17.514], [-5.72, 2.731, 17.609], [0.02, 2.691, 17.541], [-11.425, 2.726, 17.568], [-8.966, 2.993, 17.668], [-3.206, 2.795, 17.688], [-14.614, 3.001, 17.592], [-11.035, -0.06, 17.655], [-5.257, 0.14, 17.681], [-16.769, 0.124, 17.619], [-6.984, 4.187, 19.186], [-1.19, 4.084, 19.147], [-12.502, 3.932, 19.585], [-7.244, 1.337, 19.178], [-1.746, 1.068, 19.639], [-13.052, 1.24, 19.072], [-11.496, 5.776, 19.648], [-5.776, 5.729, 19.702], [-17.069, 5.634, 19.654], [-8.465, 2.869, 19.699], [-2.755, 2.91, 19.687], [-14.264, 2.785, 19.602], [-10.285, 1.764, 19.845], [-4.394, 1.667, 20.268], [-16.024, 1.738, 19.817], [-9.848, 4.535, 20.164], [-3.962, 4.619, 19.892], [-15.291, 4.574, 19.846], [-12.844, 6.396, 22.385], [-16.13, 7.554, 22.108], [-15.341, 4.686, 22.155], [-18.78, 9.03, 22.58], [-20.022, 5.888, 21.376], [-22.072, 8.516, 22.195], [-23.472, 5.565, 22.62], [-25.162, 8.353, 22.658], [-26.511, 5.544, 22.164], [-11.338, 8.751, 21.326], [-14.221, 9.765, 25.008], [-16.095, 6.97, 25.129], [-17.576, 9.882, 25.188], [-19.506, 6.596, 24.431], [-21.07, 9.685, 25.052], [-22.687, 6.981, 25.156], [-24.531, 9.864, 25.201], [-26.458, 6.88, 25.126], [-28.148, 9.639, 24.374], [-12.638, 6.944, 25.239], [-12.434, 10.841, 27.747], [-14.146, 7.985, 27.747], [-15.856, 10.841, 27.747], [-17.567, 7.985, 27.747], [-19.278, 10.841, 27.747], [-20.989, 7.985, 27.747], [-22.7, 10.841, 27.747], [-24.411, 7.985, 27.747], [-26.122, 10.841, 27.747], [-27.833, 7.985, 27.747], [-14.312, 5.988, 30.446], [-16.023, 8.844, 30.446], [-17.734, 5.988, 30.446], [-19.445, 8.844, 30.446], [-21.156, 5.988, 30.446], [-22.866, 8.844, 30.446], [-24.578, 5.988, 30.446], [-26.288, 8.844, 30.446], [-27.999, 5.988, 30.446], [-12.601, 8.844, 30.446]]}, "work_of_adhesion_is_capped": "The calculated work to part is larger than the metal's own work of cohesion, so the work of adhesion is the latter. The work to part is the interface's, and a margin of under about 0.1 J/m² doesn't settle which would break first.", "notes_on_the_results": {"warnings": ["The first layer's atoms have moved sideways against one another by 0.8 Å in rms, so that layer has turned or rearranged under the rest of the film, and the results are for that structure. In PET-MAD this placing takes 0.93 J/m² to part, against a median of 0.92 for all 16.", "The ceramic's highest atom, from which the height is taken, is one O that stands 0.39 Å higher than the top of the bare face. It needn't have risen alone.", "Relaxed from where they part, the two sides would give 1.20 J/m². The work to part is less, since a side lies lower when it's relaxed as it was first made."]}, "run_times": ["search of a film's placings with PET-MAD (160 atoms): 184 s on 16 vCPUs (AMD EPYC).", "r²SCAN+rVV10 relaxation of a slab, 5 runs (40 to 160 atoms): 74 to 869 s each on 16 vCPUs (AMD EPYC, Intel Xeon).", "r²SCAN+rVV10 levels of a slab (160 atoms): 146 s on 16 vCPUs (AMD EPYC)."]}